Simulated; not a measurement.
{"formula": "Cs2GeS3", "space_group": "C2/m", "property": "orbital make-up of the electronic states", "method": {"name": "r²SCAN+rVV10, with Löwdin's projections of the states", "program": "our DFT code", "known_error": "In our tests on 61 crystals, our DFT code and VASP agreed within 0.05 eV on a centre and 1 point on a share nine times in ten, but another choice of orbitals often changes a share by 10 to 60% of itself, and typically moves a centre by 0.1 eV, or by 0.3 for an early metal's d and 0.7 for a metal's p."}, "notes": ["Our DFT code projects the states on free atoms' orbitals, made orthogonal by Löwdin's method, and our own script averages over energy, so counts and shares are approximate.", "A shell's centre is the mean energy of the middle 80% of its filled states, over all its element's atoms, and its marks are the means around their 10% and 90% points. Its count includes its share of the bonds, so a formally empty shell has one too.", "Energies are from the valence-band top, and states are counted down to −17 eV. A shell may have gaps between its marks, so its centre is a mean and needn't be a level. Weight in a distant band can pull a mark far out, and the centre too.", "The shares of the highest filled and the lowest empty state are means over any states that are degenerate with them. Those within 0.3 eV can differ, since a flatter band nearby can outweigh that state.", "The rest of the states lies in shells that aren't named, such as most elements' outer s, or in no orbital, as between the atoms. Most metals' empty p shells aren't projected on, so their neighbours' counts and shares take in part of that weight.", "The empty d shell of Cs isn't projected on, so the other atoms' shares take in part of that weight.", "These states are calculated without spin–orbit coupling, which would split Cs 5p.", "The remaining notes are on the crystal's structure and ground state.", "The gap in r²SCAN+rVV10 is typically 20 to 30% too narrow, by our tests."], "values": {"filled_shells": {"Cs 5p": {"electrons_per_atom": 6.0, "centre_eV": -7.4, "lower_mark_eV": -7.7, "upper_mark_eV": -7.1}, "Ge 4s": {"electrons_per_atom": 1.2, "centre_eV": -9.47, "lower_mark_eV": -14.0, "upper_mark_eV": -5.9}, "Ge 4p": {"electrons_per_atom": 2.2, "centre_eV": null, "lower_mark_eV": null, "upper_mark_eV": -2.2}, "S 3p": {"electrons_per_atom": 4.9, "centre_eV": -1.37, "lower_mark_eV": -4.7, "upper_mark_eV": -0.2}}, "shares_within_0.3_eV_of_the_valence_band_top_percent": {"S 3p": 96, "the rest": 3}, "shares_within_0.3_eV_of_the_conduction_band_bottom_percent": {"S 3p": 45, "Ge 4s": 29, "Ge 4p": 9, "the rest": 17}, "shares_of_the_highest_filled_state_percent": {"S 3p": 98, "the rest": 2}, "shares_of_the_lowest_empty_state_percent": {"S 3p": 38, "Ge 4s": 28, "Ge 4p": 11, "the rest": 23}}, "structure": {"cell": {"a": 13.686, "b": 7.159, "c": 9.911, "beta": 124.47}, "sites": [["Cs", "4i", 0.0798, 0, 0.3576], ["Cs", "4i", 0.2996, 0, 0.1834], ["Ge", "4i", 0.3847, 0, 0.8189], ["S", "4g", 0, 0.2659, 0], ["S", "4i", 0.2111, 0, 0.7753], ["S", "4i", 0.3913, 0, 0.6065]], "relaxed_in": "r²SCAN+rVV10", "starting_structure": "a calculated one from the Open Quantum Materials Database"}, "ground_state": {"method": "r²SCAN+rVV10", "program": "our DFT code", "energy_above_hull_meV_per_atom": 0, "magnetic_order": "none"}, "notes_on_the_results": {"notes": ["Part of Ge 4p lies far down, among the s bands, which pull its lower mark down to −12.0 eV, and can pull its centre too, which comes out at −5.71 eV, so neither is given as a value.", "The highest energy at which Cs 5p holds most of the states is −7.17 eV, and the next band begins 0.30 eV above that.", "The remaining notes are on the crystal's structure and ground state.", "The crystal's relaxation began in space group P-1 with 12 atoms in the primitive cell, and ended within 0.03 Å of the higher symmetry of space group C2/m."]}, "run_times": {"this_property": ["Our DFT code, r²SCAN+rVV10 single point with density of states (12 atoms, 60 k-points, 560-point k-mesh for the density of states): 75 s on 16 vCPUs (Intel Xeon)."]}}